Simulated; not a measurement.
{"formula": "Pd2PtCu2Au2", "space_group": "C2/m", "property": "relaxed structure and formation energy", "method": {"name": "r²SCAN", "program": "dft", "known_error": "On alloys and other crystals with few anions or none in our tests, it missed measured formation enthalpies by 0.05 eV per atom and volumes by 1.5% on average. Its competing phases and elements may have used any of our builds. Put on one zero, their energies agreed within 0.13 meV per atom in nine of ten, but about one magnetic run in fifty ended in another state."}, "notes": ["A learned potential took the relaxation's first steps, and DFT finished it. No distortion of lower symmetry was looked for, except any that an order of spins or orbitals brings, so the crystal may be unstable against one.", "The values with spin–orbit coupling rest on a further run, with no atom moved. All the others leave it out.", "The hull is built from a list of measured and predicted phases of these elements, in the same method. Most of those were relaxed by a learned potential and then loosely by DFT, which in a few left the potential's cell as it was.", "In our tests the cohesive energies of 22 transition metals missed by 0.4 eV per atom on average, and a compound carries its elements' errors in proportion.", "The states at the Fermi level are averaged over about 0.1 eV.", "The formation energy is relative to fcc Pd (ferromagnetic in r²SCAN, unlike the real metal; the moments lower that metal by about 10 meV per Pd atom), fcc Pt, fcc Cu and fcc Au.", "Our list of phases has no other structure of this formula, so none was compared."], "structure": {"cell": {"a": 8.769, "b": 3.84, "c": 6.234, "beta": 98.17}, "sites": [["Pd", "4i", 0.2825, 0, 0.8594], ["Pt", "2a", 0, 0, 0], ["Cu", "4i", 0.4303, 0, 0.2753], ["Au", "4i", 0.139, 0, 0.4275]], "relaxed_in": "r²SCAN", "before_relaxation": {"source": "a calculated one from the Alexandria database", "space_group": "C2/m", "cell": {"a": 8.854, "b": 3.897, "c": 6.294, "beta": 98.18}, "sites": [["Pd", "4i", 0.2833, 0, 0.8607], ["Pt", "2a", 0, 0, 0], ["Cu", "4i", 0.4302, 0, 0.2755], ["Au", "4i", 0.1395, 0, 0.4275]]}}, "values": {"formation_energy_eV_per_atom": -0.084, "energy_above_hull_meV_per_atom": 63, "cohesive_energy_eV_per_atom": 4.16, "band_gap_eV": 0.0, "states_at_fermi_level_per_eV_per_atom": 0.48, "unenhanced_sommerfeld_coefficient_mJ_per_K2_per_mol_of_atoms": 1.13, "density_g_per_cm3": 14.85, "volume_Å3_per_atom": 14.84, "magnetic_order": "none", "formation_energy_with_spin_orbit_eV_per_atom": -0.09, "band_gap_with_spin_orbit_eV": 0.0, "states_at_fermi_level_with_spin_orbit_per_eV_per_atom": 0.45, "dimensions_of_bonding": 3, "is_polar": false, "nearest_neighbours_Å": {"Pt–Cu": 2.7, "Pd–Pd": 2.71, "Au–Au": 2.72}, "neighbours": {"Pd": "2 Pd at 2.71 Å, 4 Cu (2 at 2.72, 1 at 2.73 and 1 at 2.77 Å), 3 Pt (1 at 2.74 and 2 at 2.76 Å) and 3 Au (2 at 2.78 and 1 at 2.81 Å) [cuboctahedron]", "Pt": "4 Cu at 2.70 Å, 6 Pd (2 at 2.74 and 4 at 2.76 Å) and 2 Au at 2.77 Å [cuboctahedron]", "Cu": "2 Pt at 2.70 Å, 4 Pd (2 at 2.72, 1 at 2.73 and 1 at 2.77 Å), 5 Au (2 at 2.73, 2 at 2.79 and 1 at 2.85 Å) and 1 Cu at 2.89 Å [cuboctahedron]", "Au": "3 Au (1 at 2.72 and 2 at 2.79 Å), 5 Cu (2 at 2.73, 2 at 2.79 and 1 at 2.85 Å), 1 Pt at 2.77 Å and 3 Pd (2 at 2.78 and 1 at 2.81 Å) [cuboctahedron]"}, "shortest_distances_of_other_pairs_Å": {"Pt–Pt": 3.84}, "lowest_mixture_of_other_formulas": [{"formula": "Pd3Cu2Au3", "space_group": "Immm", "share_of_atoms": 0.571, "formation_energy_eV_per_atom": -0.138, "structure_is_from": "OQMD"}, {"formula": "PtCu", "space_group": "R-3m", "share_of_atoms": 0.286, "formation_energy_eV_per_atom": -0.184, "structure_is_from": "the Materials Project"}, {"formula": "PdAu", "space_group": "I4_1/amd", "share_of_atoms": 0.143, "formation_energy_eV_per_atom": -0.111, "structure_is_from": "our own calculations"}], "energy_above_that_mixture_meV_per_atom": 63}, "notes_on_the_results": {"notes": ["No lower state came from starting with parallel or opposed spins."]}, "run_times": {"relaxation_and_ground_state": ["The learned potential PET-MAD, first guess at the structure, which DFT may not use (7 atoms): 19 s on 4 vCPUs (AMD EPYC).", "r²SCAN single point, 6 runs (7 atoms): from 10 s (320 k-points, light settings) to 23 s (320 k-points, spin-polarised, light settings) on 4 vCPUs (AMD EPYC), summing to 1.7 min.", "r²SCAN single point, 5 runs: from 10 s (7 atoms, 864 k-points) to 22 s (14 atoms, 180 k-points, spin-polarised, light settings) on 16 vCPUs (AMD EPYC), summing to 76 s.", "r²SCAN relaxation (7 atoms, 400 k-points, 5 steps): 12 s on 16 vCPUs (AMD EPYC).", "r²SCAN single point with band energies (7 atoms, 480 k-points, bands at 593 k-points): 13 s on 16 vCPUs (AMD EPYC).", "r²SCAN single point with density of states (7 atoms, 240 k-points, 1,920-point k-mesh for the density of states): 11 s on 16 vCPUs (AMD EPYC).", "r²SCAN+SOC single point with density of states (7 atoms, 240 k-points, 1,920-point k-mesh for the density of states): 52 s on 16 vCPUs (AMD EPYC).", "Together these used 52 vCPU-minutes."]}}